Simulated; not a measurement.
{"formula": "SrLaNi2Ge4", "space_group": "Amm2", "property": "Bader charges", "method": {"name": "r²SCAN, with Bader's analysis of the density", "program": "our DFT code", "known_error": "In our tests on over 100 crystals, our DFT code's and VASP's mean charges of an element differed by 0.01 e in the median, and by about 0.3 e at most, in perchlorates, where our DFT code's match a calculation with all the electrons."}, "notes": ["Sites are numbered by element in the order of the structure's list, and are given only where an element's atoms differ by 0.05 e or more.", "A Bader charge is not an oxidation state: in a salt it's usually smaller, and in an alloy it also counts how the atoms share the space.", "Our own script averages the atoms' charges, and gives any maximum of the density on a bond between two like atoms of a non-metal or metalloid to those atoms.", "Electrons between the atoms, as in an electride, count as an atom's unless the density has a maximum there."], "values": {"mean_charges_e": {"Sr": 1.36, "La": 1.52, "Ni": -0.44, "Ge": -0.5}, "charges_of_unlike_sites_e": {"Ge1": -0.26, "Ge2": -0.73, "Ge3": -0.74, "Ge4": -0.26}, "mean_basin_volumes_Å3": {"Sr": 17.8, "La": 21.8, "Ni": 15.1, "Ge": 21.6}}, "structure": {"cell": {"a": 4.209, "b": 4.35, "c": 17.049}, "sites": [["Sr", "2a", 0, 0, 0], ["La", "2b", 0.5, 0, 0.2172], ["Ni", "2a", 0, 0, 0.7883], ["Ni", "2b", 0.5, 0, 0.4233], ["Ge", "2a", 0, 0, 0.3576], ["Ge", "2a", 0, 0, 0.6507], ["Ge", "2b", 0.5, 0, 0.5641], ["Ge", "2b", 0.5, 0, 0.8566]], "relaxed_in": "r²SCAN", "starting_structure": "a calculated one from the Open Quantum Materials Database"}, "ground_state": {"method": "r²SCAN", "program": "our DFT code", "energy_above_hull_meV_per_atom": 1, "magnetic_order": "none"}, "run_times": {"this_property": ["Our DFT code, r²SCAN single point with Bader charges (8 atoms, 540 k-points): 62 s on 4 vCPUs (AMD EPYC)."]}}